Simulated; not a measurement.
{"formula": "LiBaGaSb2", "space_group": "I-4m2", "property": "relaxed structure and formation energy", "method": {"name": "r²SCAN+rVV10", "program": "dft"}, "notes": ["A learned potential took the relaxation's first steps, and DFT finished it. No distortion of lower symmetry was looked for, except any that an order of spins or orbitals brings, so the crystal may be unstable against one.", "The hull is built from a list of measured and predicted phases of these elements, in the same method. Most of those were relaxed by a learned potential and then loosely by DFT, which in a few left the potential's cell as it was.", "The formation energy is relative to bcc Li, bcc Ba, α-Ga and rhombohedral Sb.", "Our list of phases has no other structure of this formula, so none was compared.", "With spin–orbit coupling a gap in r²SCAN+rVV10 is usually too narrow, so it needn't be nearer the real one than the gap without."], "caution": "Some of these results are doubtful; see the notes after them.", "structure": {"cell": {"a": 4.376, "c": 14.396}, "sites": [["Li", "2a", 0, 0, 0], ["Ba", "2c", 0, 0.5, 0.25], ["Ga", "2b", 0, 0, 0.5], ["Sb", "4f", 0, 0.5, 0.6163]], "relaxed_in": "r²SCAN+rVV10", "before_relaxation": {"source": "a calculated one from the Alexandria database", "space_group": "I-4m2", "cell": {"a": 4.473, "c": 14.334}, "sites": [["Li", "2a", 0, 0, 0], ["Ba", "2c", 0, 0.5, 0.25], ["Ga", "2b", 0, 0, 0.5], ["Sb", "4f", 0, 0.5, 0.6189]]}}, "values": {"formation_energy_eV_per_atom": -0.795, "energy_above_hull_meV_per_atom": 13, "cohesive_energy_eV_per_atom": 3.29, "band_gap_eV": 0.16, "gap_is_direct": true, "least_direct_gap_eV": 0.16, "density_g_per_cm3": 5.51, "volume_Å3_per_atom": 27.57, "magnetic_order": "none", "formation_energy_with_spin_orbit_eV_per_atom": -0.796, "band_gap_with_spin_orbit_eV": 0.0, "states_at_fermi_level_with_spin_orbit_per_eV_per_atom": 0.001, "dimensions_of_bonding": 3, "is_polar": false, "nearest_neighbours_Å": {"Ga–Sb": 2.76, "Li–Sb": 2.76, "Ba–Sb": 3.64}, "neighbours": {"Li": "4 Sb at 2.76 Å and 4 Ga at 3.09 Å", "Ba": "8 Sb at 3.64 Å [cube]", "Ga": "4 Sb at 2.76 Å and 4 Li at 3.09 Å", "Sb": "2 Li at 2.76 Å, 2 Ga at 2.76 Å and 4 Ba at 3.64 Å"}, "shortest_distances_of_other_pairs_Å": {"Sb–Sb": 3.85}, "lowest_mixture_of_other_formulas": [{"formula": "BaGa2Sb2", "space_group": "Pnma", "share_of_atoms": 0.5, "formation_energy_eV_per_atom": -0.664, "structure_is_from": "the Materials Project"}, {"formula": "Li2BaSb2", "space_group": "I4/mmm", "share_of_atoms": 0.5, "formation_energy_eV_per_atom": -0.953, "structure_is_from": "OQMD"}], "energy_above_that_mixture_meV_per_atom": 13}, "notes_on_the_results": {"notes": ["The values with spin–orbit coupling rest on a further run, with no atom moved. All the others leave it out. The states at the Fermi level that it has with the coupling are averaged over about 0.1 eV, and the mesh of k-points doesn't resolve so few.", "With a gap as narrow as this crystal's, r²SCAN+rVV10 can put the wrong valley lowest, as it does in Ge.", "No moments survive from a start with parallel spins.", "The band gap is direct, at Γ.", "With spin–orbit coupling any gap is at most 0.02 eV.", "In r²SCAN+rVV10, a gap as narrow as this crystal's is often half the real one, or less."], "on_the_method": {"known_error": "On compounds with a large volume per atom in our tests, it missed measured formation enthalpies by 0.06 eV per atom and volumes by 1.7% on average. Its competing phases and elements may have used any of our builds. Put on one zero, their energies agreed within 0.13 meV per atom in nine of ten, but about one magnetic run in fifty ended in another state."}}, "run_times": {"relaxation_and_ground_state": ["The learned potential PET-MAD, first guess at the structure, which DFT may not use (5 atoms): 12 s on 4 vCPUs (Intel Xeon).", "r²SCAN+rVV10 single point, 5 runs (5 atoms): from 5 s (100 k-points, light settings) to 8 s (100 k-points, spin-polarised, light settings) on 4 vCPUs (Intel Xeon), summing to 35 s.", "r²SCAN+rVV10 relaxation (5 atoms, 147 k-points, 5 steps): 19 s on 4 vCPUs (Intel Xeon).", "r²SCAN+rVV10 single point with band energies, 3 runs (5 atoms, 147 k-points): from 6 s (bands at 3 k-points) to 14 s (bands at 87 k-points) on 4 vCPUs (Intel Xeon), summing to 31 s.", "r²SCAN+rVV10+SOC single point with band energies (5 atoms, 100 k-points, bands at 10 k-points): 13 s on 4 vCPUs (Intel Xeon).", "r²SCAN+rVV10+SOC single point with density of states (5 atoms, 147 k-points, 1,176-point k-mesh for the density of states): 46 s on 16 vCPUs (Intel Xeon).", "Together these used 20 vCPU-minutes."]}}